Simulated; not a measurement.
{"material": "amorphous SiO₂/largely crystalline HfO₂ with an oxide layer of 75% Ba and 25% Ta", "family": "dipole layers between amorphous silica and largely crystalline hafnia", "design": {"dopant": "Ta", "codopant": "Ba", "share": 75}, "added_cations_1e14_per_cm2": {"Ba": 5.44, "Ta": 1.81}, "method": "Learned potentials made this structure. NEP89 quenched the two films, and PET-MAD relaxed them, and then, with every mass set to 25 u, melted the middle of the stack at 5000 K, held it at 3200 K for 4.5 ps, cooled it to 1400 K in 9 ps and then to 100 K, and relaxed it. r²SCAN at 500 eV (PAW, Γ point, dipole correction) then relaxed it for up to 12 steps, towards 0.12 eV/Å. Atoms tagged 0 stayed where the potentials put them, and those tagged 2 moved as one body. The undoped stacks' and crystalline oxides' values were calculated beforehand in the DFT code, with the same PAW files. A threshold shift is the vacuum step of a blank, which is the same stack with a layer of HfO₂, less this stack's.", "check_against_measurements": "This method missed its check: for six elements, differences between mean shifts were 0.32 V off, where 0.25 was allowed and predicting no change gives 0.44. That supports a large change's direction, and not its size. The other quantities are unchecked. No measured shift was compared for Ba.", "limits": "There is no silicon channel, gate metal or fixed charge, and the layer was put at the interface by hand. The potentials have no explicit long-range electrostatics. PET-MAD's energies favour large dipoles more than r²SCAN's do, so it probably exaggerates differences between layers. The slab's free faces can set its gap. The melt's height is fixed by an assumed volume for each oxide, which the added thickness mostly repeats.", "note": "This is one small glass. Its step scatters from glass to glass by 0.6 to 1.2 V, depending on the layer, so only the mean of many is a prediction. A state's shares are as the DFT code divides it among the atoms, and another division would give other shares.", "zero_of_the_shifts": "The blank only adds HfO₂ to HfO₂, which should shift nothing, yet its vacuum step lies 0.26 ± 0.05 V from that of the stack with no layer, for an unknown cause. So the zero of these shifts is unsure by about that much, and those from the blank were mostly more negative than the measured ones.", "threshold_shift_of_all_cells_V": {"mean": -1.09, "standard_error": 0.079, "cells": 127, "mean_from_the_stack_with_no_layer": -0.825}, "r2SCAN": {"vacuum_step_hafnia_less_silica_eV": 0.195, "slab_gap_eV": 3.975, "highest_filled_state_shares": {"Si": 0.0, "O": 0.95, "Hf": 0.04, "Ba": 0.0, "Ta": 0.0}, "lowest_empty_state_shares": {"Si": 0.21, "O": 0.73, "Hf": 0.02, "Ba": 0.03, "Ta": 0.01}, "threshold_shift_V": -2.597, "largest_force_left_eV_per_angstrom": 0.087, "dopants": {"Ba": {"effective_coordination_number": 6.3, "oxygen_bond_angstrom": 2.717, "share_of_its_oxygens_on_Si": 0.5, "share_of_its_oxygens_on_Hf": 0.59}, "Ta": {"effective_coordination_number": 5.58, "oxygen_bond_angstrom": 1.976, "share_of_its_oxygens_on_Si": 0.08, "share_of_its_oxygens_on_Hf": 0.92}}, "Si_O_Si_bridges": 42, "oxygens_on_one_Si": 12, "O_O_bonds": 0}, "structure_from_the_learned_potentials": {"cell_angstrom": [10.5, 10.5, 30.0], "elements": "Si O O O O O Si Si Si O O Si O O O O Si O Si O O Si Si O O O Si O O Si O O Si Si O Si O Si O O Si Si Si O O O O O Si O O O O O O O O O Si O O O Si O Si O Si O O O Si O Hf Hf Hf O O O O O O O O O O O O Hf Hf Hf O O Hf Hf Hf O Hf Hf O Hf Hf O O O O O Hf O O O Hf Hf O Hf O O O Hf O Hf O O O O O O O O Hf O O O O O O Hf Hf Hf O Hf O O O O Ba O O Ba O Ba O O Ta Ta Ba O Ba O Ba O O O O", "tags": "1110001011101001010110000001010001111000110010010101001010110110100101012222112221122111111211222121212111221111211122122111122222122121222111221111111111111111111", "positions_angstrom": [[9.432, 5.258, 11.61], [8.837, 5.406, 10.039], [4.673, 0.743, 10.447], [1.648, 9.165, 5.758], [3.771, 7.743, 5.38], [7.476, 1.032, 6.021], [1.355, 2.666, 13.122], [8.667, 5.42, 8.434], [7.564, 9.25, 16.055], [2.426, 1.71, 13.82], [4.719, 7.151, 14.386], [5.131, 8.196, 6.167], [8.74, 10.271, 12.448], [7.151, 5.95, 8.314], [3.136, 3.356, 7.323], [6.497, 5.498, 13.392], [9.757, 3.975, 6.412], [2.111, 3.274, 11.796], [4.71, 3.02, 7.295], [0.038, 1.76, 12.68], [2.034, 4.387, 9.431], [0.182, 9.459, 6.374], [2.316, 7.725, 6.076], [6.136, 0.165, 8.043], [9.752, 8.157, 6.037], [8.655, 4.036, 7.6], [6.038, 0.501, 6.484], [0.756, 9.714, 12.461], [9.465, 2.635, 5.606], [1.93, 4.669, 11.018], [4.958, 1.707, 6.357], [1.26, 6.576, 5.657], [10.224, 6.617, 6.222], [3.647, 7.252, 11.539], [5.632, 2.52, 12.523], [5.714, 1.225, 9.271], [9.169, 6.498, 12.614], [5.891, 5.716, 7.325], [1.317, 1.88, 8.625], [0.708, 3.971, 7.129], [5.779, 1.217, 11.631], [5.932, 7.005, 13.364], [0.189, 0.71, 8.784], [9.818, 6.382, 7.793], [0.893, 7.59, 14.126], [0.458, 9.828, 7.95], [9.933, 0.17, 5.658], [6.891, 1.57, 10.366], [9.016, 1.282, 6.374], [8.685, 3.965, 12.136], [6.062, 6.858, 6.151], [10.344, 0.456, 10.342], [9.345, 1.273, 7.995], [4.539, 5.926, 8.217], [3.495, 7.708, 10.004], [2.402, 7.455, 7.686], [7.161, 8.137, 13.354], [9.585, 5.311, 5.484], [10.207, 0.32, 11.966], [5.236, 7.151, 11.829], [4.741, 8.423, 7.738], [3.13, 5.664, 11.558], [1.678, 8.855, 13.479], [5.104, 2.772, 8.84], [7.395, 9.75, 13.223], [5.697, 9.625, 5.661], [1.774, 3.389, 8.194], [0.534, 5.327, 11.358], [5.662, 4.224, 6.726], [7.39, 10.297, 14.746], [3.788, 7.325, 8.493], [6.14, 10.372, 12.431], [4.472, 4.496, 24.18], [7.972, 9.749, 24.198], [6.221, 1.832, 23.083], [7.972, 0.717, 22.806], [9.891, 4.656, 20.804], [8.426, 4.584, 18.746], [6.223, 8.454, 24.568], [4.473, 3.243, 22.595], [7.975, 8.498, 22.613], [4.74, 9.944, 19.115], [7.667, 10.322, 17.279], [6.219, 5.644, 24.613], [6.218, 0.398, 24.619], [4.27, 4.417, 18.44], [7.266, 10.134, 19.824], [2.609, 5.71, 18.659], [1.911, 1.129, 15.695], [4.343, 8.337, 20.374], [6.199, 7.642, 20.83], [4.472, 0.716, 22.798], [7.836, 3.339, 20.427], [0.988, 3.255, 20.469], [4.471, 9.751, 24.195], [0.971, 0.717, 22.799], [0.971, 4.498, 24.186], [4.619, 2.901, 17.097], [4.474, 8.496, 22.612], [0.854, 4.195, 16.222], [7.97, 4.496, 24.184], [8.455, 7.226, 18.908], [2.722, 0.4, 24.616], [6.2, 2.156, 21.041], [9.939, 9.536, 20.089], [2.623, 4.534, 20.349], [2.723, 7.086, 23.092], [9.718, 3.204, 24.559], [0.614, 4.55, 18.403], [3.99, 7.214, 18.706], [4.598, 3.511, 20.481], [0.962, 8.37, 20.526], [9.725, 8.457, 24.569], [8.136, 8.502, 20.448], [7.333, 2.167, 18.727], [1.076, 3.918, 14.13], [7.972, 5.972, 22.8], [9.721, 1.835, 23.087], [0.268, 2.152, 16.115], [9.723, 7.088, 23.094], [2.723, 5.645, 24.613], [2.504, 9.66, 20.311], [1.375, 2.007, 18.965], [9.762, 7.156, 21.019], [2.791, 2.025, 21.005], [2.723, 3.205, 24.551], [0.967, 3.244, 22.602], [9.723, 0.4, 24.62], [2.722, 1.834, 23.082], [7.971, 3.245, 22.598], [8.934, 8.428, 15.668], [9.721, 5.645, 24.614], [0.973, 5.969, 22.799], [0.921, 7.008, 18.986], [0.972, 8.495, 22.612], [9.602, 6.968, 14.495], [0.972, 9.751, 24.194], [6.222, 7.087, 23.092], [6.22, 3.202, 24.552], [2.938, 0.787, 19.282], [2.324, 5.517, 16.624], [6.228, 4.619, 20.396], [4.473, 5.97, 22.795], [2.722, 8.457, 24.566], [3.916, 8.606, 16.388], [2.487, 0.213, 17.368], [9.795, 5.361, 15.641], [3.886, 4.666, 14.229], [2.14, 9.754, 14.736], [6.345, 4.503, 10.963], [2.741, 7.228, 21.016], [4.622, 1.991, 19.031], [9.753, 5.804, 19.335], [6.286, 0.609, 18.499], [9.712, 0.898, 18.388], [9.662, 2.148, 20.836], [6.408, 5.987, 17.878], [2.851, 2.892, 16.207], [7.738, 3.215, 14.38], [2.84, 8.218, 12.514], [5.762, 3.943, 15.963], [5.366, 1.031, 16.821], [6.398, 8.242, 16.42]]}, "structure_after_r2SCAN": {"cell_angstrom": [10.5, 10.5, 30.0], "elements": "Si O O O O O Si Si Si O O Si O O O O Si O Si O O Si Si O O O Si O O Si O O Si Si O Si O Si O O Si Si Si O O O O O Si O O O O O O O O O Si O O O Si O Si O Si O O O Si O Hf Hf Hf O O O O O O O O O O O O Hf Hf Hf O O Hf Hf Hf O Hf Hf O Hf Hf O O O O O Hf O O O Hf Hf O Hf O O O Hf O Hf O O O O O O O O Hf O O O O O O Hf Hf Hf O Hf O O O O Ba O O Ba O Ba O O Ta Ta Ba O Ba O Ba O O O O", "tags": "1110001011101001010110000001010001111000110010010101001010110110100101012222112221122111111211222121212111221111211122122111122222122121222111221111111111111111111", "positions_angstrom": [[9.478, 4.987, 11.563], [8.868, 5.386, 10.036], [4.677, 0.667, 10.441], [1.648, 9.165, 5.758], [3.771, 7.743, 5.38], [7.476, 1.032, 6.021], [1.552, 2.324, 13.057], [8.667, 5.42, 8.434], [7.814, 8.752, 15.87], [2.649, 1.333, 13.65], [4.803, 6.813, 14.138], [5.131, 8.196, 6.167], [8.811, 10.048, 12.29], [7.151, 5.95, 8.314], [3.136, 3.356, 7.323], [6.633, 5.201, 13.231], [9.757, 3.975, 6.412], [2.181, 3.017, 11.691], [4.71, 3.02, 7.295], [0.182, 1.451, 12.701], [2.083, 4.351, 9.429], [0.182, 9.459, 6.374], [2.316, 7.725, 6.076], [6.136, 0.165, 8.043], [9.752, 8.157, 6.037], [8.655, 4.036, 7.6], [6.038, 0.501, 6.484], [0.81, 9.37, 12.395], [9.465, 2.635, 5.606], [1.988, 4.475, 11.039], [4.958, 1.707, 6.357], [1.26, 6.576, 5.657], [10.224, 6.617, 6.222], [3.763, 7.023, 11.501], [5.66, 2.36, 12.543], [5.699, 1.199, 9.277], [9.234, 6.051, 12.76], [5.891, 5.716, 7.325], [1.317, 1.88, 8.625], [0.708, 3.971, 7.129], [5.803, 1.072, 11.637], [6.062, 6.702, 13.17], [0.189, 0.71, 8.784], [9.818, 6.382, 7.793], [1.191, 7.154, 13.919], [0.458, 9.828, 7.95], [9.933, 0.17, 5.658], [6.888, 1.496, 10.358], [9.016, 1.282, 6.374], [8.77, 3.61, 11.877], [6.062, 6.858, 6.151], [10.439, 0.339, 10.324], [9.345, 1.273, 7.995], [4.539, 5.926, 8.217], [3.48, 7.575, 10.011], [2.402, 7.455, 7.686], [7.21, 7.883, 13.049], [9.585, 5.311, 5.484], [10.318, 0.052, 11.93], [5.363, 6.822, 11.618], [4.741, 8.423, 7.738], [3.163, 5.473, 11.588], [1.826, 8.542, 13.369], [5.104, 2.772, 8.84], [7.495, 9.471, 13.075], [5.697, 9.625, 5.661], [1.774, 3.389, 8.194], [0.573, 5.092, 11.36], [5.662, 4.224, 6.726], [7.615, 9.868, 14.633], [3.788, 7.325, 8.493], [6.233, 10.233, 12.4], [4.885, 3.816, 24.022], [8.385, 9.069, 24.04], [6.635, 1.152, 22.925], [8.385, 0.037, 22.648], [10.267, 4.021, 20.683], [8.824, 3.993, 18.614], [6.637, 7.774, 24.409], [4.886, 2.563, 22.437], [8.389, 7.818, 22.454], [5.145, 9.376, 19.017], [7.967, 9.7, 17.167], [6.633, 4.964, 24.454], [6.632, -0.282, 24.461], [4.692, 3.856, 18.327], [7.705, 9.525, 19.655], [3.05, 5.15, 18.618], [2.259, 0.71, 15.588], [4.753, 7.74, 20.228], [6.606, 7.022, 20.64], [4.885, 0.036, 22.64], [8.264, 2.714, 20.281], [1.374, 2.624, 20.322], [4.885, 9.071, 24.037], [1.385, 0.037, 22.64], [1.385, 3.818, 24.027], [5.027, 2.367, 16.955], [4.888, 7.816, 22.453], [1.206, 3.722, 16.219], [8.384, 3.816, 24.025], [8.881, 6.642, 18.746], [3.135, -0.28, 24.458], [6.612, 1.472, 20.849], [10.346, 8.901, 19.977], [3.035, 3.89, 20.238], [3.137, 6.406, 22.934], [10.132, 2.524, 24.4], [1.036, 3.932, 18.34], [4.423, 6.65, 18.544], [5.008, 2.89, 20.357], [1.368, 7.742, 20.385], [10.138, 7.777, 24.41], [8.536, 7.889, 20.304], [7.781, 1.596, 18.573], [1.323, 3.557, 14.089], [8.386, 5.292, 22.642], [10.134, 1.155, 22.929], [0.631, 1.695, 16.052], [10.137, 6.408, 22.935], [3.137, 4.965, 24.455], [2.89, 9.021, 20.111], [1.738, 1.372, 18.828], [10.157, 6.507, 20.861], [3.195, 1.373, 20.848], [3.136, 2.525, 24.392], [1.381, 2.564, 22.443], [10.136, -0.28, 24.462], [3.135, 1.154, 22.923], [8.385, 2.565, 22.44], [9.228, 8.006, 15.467], [10.135, 4.965, 24.455], [1.387, 5.289, 22.641], [1.31, 6.404, 18.835], [1.386, 7.815, 22.453], [9.985, 6.483, 14.52], [1.385, 9.071, 24.036], [6.636, 6.407, 22.933], [6.634, 2.522, 24.394], [3.335, 0.189, 19.139], [2.702, 5.018, 16.567], [6.644, 3.977, 20.297], [4.887, 5.29, 22.636], [3.135, 7.777, 24.407], [4.176, 8.076, 16.269], [2.918, -0.28, 17.191], [10.142, 4.92, 15.728], [4.179, 4.231, 14.143], [2.256, 9.369, 14.668], [6.411, 4.292, 10.872], [3.161, 6.565, 20.82], [5.001, 1.421, 18.878], [10.148, 5.197, 19.22], [6.668, 0.072, 18.424], [10.087, 0.209, 18.253], [10.066, 1.501, 20.665], [6.8, 5.452, 17.78], [3.264, 2.42, 16.061], [8.037, 2.87, 14.227], [3.076, 8.112, 12.432], [6.139, 3.472, 15.836], [5.785, 0.512, 16.705], [6.688, 7.665, 16.117]]}, "run_times": ["melt and quench of 2 cells with the learned potential PET-MAD, 64 runs (163 atoms): 2,052 to 5,131 s each on 4 vCPUs (AMD EPYC, Intel Xeon).", "r²SCAN relaxation, 128 runs (163 atoms): 124 to 1,197 s each on 16 vCPUs (AMD EPYC, Intel Xeon).", "HSE06 single point, 4 runs (163 atoms): 412 to 1,347 s each on 16 vCPUs (AMD EPYC, Intel Xeon)."]}